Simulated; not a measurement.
{"formula": "NaV2O4", "space_group": "Pmmn", "property": "a calculation that gave no result", "of": {"calculation": "magnetocrystalline anisotropy", "settings": {"functional": "r2SCAN", "self-consistent": false}}, "method": {"name": "magnetocrystalline anisotropy, for the crystal as relaxed in r²SCAN+U (U = 1 eV on V)", "program": "dft"}, "notes": ["The remaining notes are on the crystal's structure and ground state.", "A real form can lie above another if it is made at high pressure or temperature. DFT can also misrank two forms, as r²SCAN puts rutile above anatase, and hcp Co above bcc.", "In our tests on oxides, the gap in r²SCAN with a U missed measured ones by 0.5 eV on average, and was about as often too wide as too narrow.", "r²SCAN+U can choose the wrong magnetic order, or give one to a crystal that really has none."], "caution": "The crystal's structure or ground state is in some doubt; see the notes after the results.", "structure": {"origin_choice": 2, "cell": {"a": 5.981, "b": 11.267, "c": 4.948}, "sites": [["Na", "2a", 0.25, 0.25, 0.1561], ["Na", "2b", 0.25, 0.75, 0.4704], ["V", "4c", 0, 0, 0], ["V", "4e", 0.25, 0.01, 0.5168], ["O", "4e", 0.25, 0.0977, 0.8257], ["O", "4e", 0.25, 0.5824, 0.1808], ["O", "8g", 0.0058, 0.5929, 0.6631]], "relaxed_in": "r²SCAN+U (U = 1 eV on V)", "starting_structure": "a calculated one from the Materials Project"}, "ground_state": {"method": "r²SCAN+U", "program": "dft", "energy_above_hull_meV_per_atom": 35, "magnetic_order": "ferromagnetic", "kind_of_order_is_decided_in_this_method": false}, "notes_on_the_results": {"notes": ["The anisotropy is not settled, since the spins' response to spin–orbit coupling comes out unstable. An unstable response may be the method's fault, or the calculated collinear order may be no minimum.", "The remaining notes are on the crystal's structure and ground state.", "Another structure of this formula, one from the Materials Project in space group Pnma, lies 35 meV per atom below the crystal.", "The magnetic order is undecided, since the lowest states are too close to rank with confidence.", "The gap depends on the order: in r²SCAN+U and on the same k-points, another state, with opposed spins and no net moment, has a gap that is 0.08 eV wider."]}, "run_times": {"this_calculation": ["r²SCAN single point with force-theorem magnetic anisotropy, stopped by an error, 3 runs (28 atoms, 64 k-points, spin-polarised): 72 s to 3.3 min each on 16 vCPUs (AMD EPYC), summing to 5.8 min."]}}